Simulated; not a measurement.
{"formula": "NaAgMoO4", "space_group": "Pnma", "property": "band gap", "method": {"name": "HSE06, without phonons or spin–orbit coupling, but for the values that name the coupling", "program": "dft", "known_error": "In our tests on 25 oxides of early transition metals to which it gave 2 to 4 eV, HSE06 missed the measured gap, mostly an edge of absorption, by 0.4 eV on average, and was usually too wide."}, "notes": ["Coordinates of k are in the reciprocal axes of the conventional cell."], "values": {"band_gap_eV": 3.92, "gap_type": "indirect", "valence_top_at": "zone-boundary point k = (0, 0.5, 0.5)", "conduction_bottom_at": "Γ", "least_direct_gap_eV": 3.99, "least_direct_gap_at": "Γ", "band_gap_with_spin_orbit_eV": 3.89}, "structure": {"cell": {"a": 10.315, "b": 7.08, "c": 5.582}, "sites": [["Na", "4a", 0, 0, 0], ["Ag", "4c", 0.1355, 0.25, 0.4987], ["Mo", "4c", 0.3165, 0.25, 0.0143], ["O", "4c", 0.1458, 0.25, 0.0706], ["O", "4c", 0.3561, 0.25, 0.7057], ["O", "8d", 0.1163, 0.5471, 0.6515]], "relaxed_in": "r²SCAN", "starting_structure": "a calculated one from the Open Quantum Materials Database"}, "ground_state": {"method": "r²SCAN", "program": "dft", "energy_above_hull_meV_per_atom": 3, "band_gap_eV": 2.77, "magnetic_order": "none"}, "notes_on_the_results": {"notes": ["The gap with spin–orbit coupling is HSE06's, less the 0.03 eV that the coupling takes from the gap in r²SCAN on this structure."]}, "run_times": {"this_property": ["HSE06 single point with band energies (28 atoms, 24 k-points, bands at 4 k-points): 57 s on 16 vCPUs (AMD EPYC).", "r²SCAN+SOC single point with band energies (28 atoms, 24 k-points, with a search for the band edges over many further k-points): 29 s on 16 vCPUs (AMD EPYC).", "Together these used 23 vCPU-minutes.", "Of these, the runs added for a study of the band edges with spin–orbit coupling (methods run: r²SCAN+SOC) used 7.7 vCPU-minutes.", "A calculation may also rest on runs that weren't added for it."]}}